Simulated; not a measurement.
{"formula": "SrSi7N10", "space_group": "Pc", "property": "Seebeck coefficient against doping and temperature", "of": {"carriers": "holes"}, "method": {"name": "Boltzmann equation at a constant relaxation time, on HSE06's bands with spin–orbit coupling, as our own script fitted them to its levels and r²SCAN's", "program": "The DFT code and BoltzTraP2 26.3.1", "known_error": "In our only tests with gaps over 1 eV in r²SCAN, on three oxides and TiCoSb, whose gaps reach 2.2 eV, it fell short of all 14 measured coefficients, typically by a third."}, "notes": ["BoltzTraP2 interpolated the bands from 171 k-points that symmetry leaves distinct, and misses further points near the edges by about 1 meV.", "Each mass is that of one parabolic band with as many holes and the same conductivity or Seebeck coefficient.", "The values without an axis are for grains of all orientations side by side. In so low a symmetry the axes are the conductivity's principal ones, which are found anew at each doping and temperature.", "While one sign of carrier conducts, the coefficient depends on how the relaxation time changes with energy, and not on its length. The second set of values has scattering in proportion to the density of states, which in doped crystals missed measurements by more, nearly always falling short, and sometimes had the wrong sign.", "The highest power factor is sought among the dopings of 10¹⁷ to 10²¹ per cm³ that give the coefficient the carriers' own sign, and leave the Fermi level within 0.5 eV of the gap.", "Doping only moves the Fermi level in the static crystal's bands, which is crude at 10²¹ per cm³. Phonon drag and polarons are left out, and whether the crystal can be so doped or so heated isn't calculated.", "The remaining notes are on the crystal's structure and ground state.", "The gap in r²SCAN is typically 20 to 30% too narrow, by our tests."], "structure": {"cell": {"a": 6.835, "b": 6.729, "c": 9.61, "beta": 106.11}, "sites": [["Sr", "2a", 0.005, 0.0507, 0.0054], ["Si", "2a", 0.1015, 0.3761, 0.3556], ["Si", "2a", 0.2852, 0.3654, 0.6721], ["Si", "2a", 0.4121, 0.0258, 0.3372], ["Si", "2a", 0.467, 0.3708, 0.9773], ["Si", "2a", 0.5972, 0.0267, 0.649], ["Si", "2a", 0.6548, 0.3805, 0.2811], ["Si", "2a", 0.8419, 0.395, 0.5913], ["N", "2a", 0.0635, 0.3821, 0.532], ["N", "2a", 0.2037, 0.156, 0.3335], ["N", "2a", 0.2471, 0.416, 0.8405], ["N", "2a", 0.3827, 0.1317, 0.6879], ["N", "2a", 0.4524, 0.4619, 0.1411], ["N", "2a", 0.5043, 0.1175, 0.9931], ["N", "2a", 0.6319, 0.1298, 0.3006], ["N", "2a", 0.6644, 0.4986, 0.4406], ["N", "2a", 0.7952, 0.1659, 0.6437], ["N", "2a", 0.872, 0.422, 0.2263]], "relaxed_in": "r²SCAN", "starting_structure": "a calculated one from the Materials Project"}, "values": {"net_doping_per_cm3": [1e+18, 1e+19, 1e+20, 1e+21], "seebeck_coefficient_microvolt_per_K": {"300 K": [642, 444, 250, 84], "600 K": [722, 524, 326, 138], "900 K": [766, 568, 370, 177]}, "seebeck_coefficient_with_scattering_by_density_of_states_microvolt_per_K": {"300 K": [584, 386, 195, 38], "600 K": [666, 468, 271, 85], "900 K": [716, 517, 320, 128]}, "seebeck_coefficient_by_axis_microvolt_per_K": {"best conducting": {"300 K": [637, 440, 247, 90], "600 K": [726, 528, 331, 146], "900 K": [770, 572, 374, 180]}, "second": {"300 K": [654, 456, 260, 79], "600 K": [718, 520, 322, 127], "900 K": [760, 561, 363, 169]}, "third": {"300 K": [613, 415, 219, 58], "600 K": [706, 508, 312, 142], "900 K": [773, 575, 378, 197]}}, "conductivity_over_relaxation_time_1e18_per_ohm_m_s": {"300 K": [0.011, 0.11, 1.1, 9.8], "600 K": [0.0089, 0.089, 0.88, 7.4], "900 K": [0.0066, 0.066, 0.65, 5.7]}, "conductivity_over_relaxation_time_by_axis_1e18_per_ohm_m_s": {"best conducting": {"300 K": [0.018, 0.18, 1.8, 16], "600 K": [0.014, 0.14, 1.4, 12], "900 K": [0.011, 0.11, 1.1, 9.6]}, "second": {"300 K": [0.013, 0.13, 1.3, 12], "600 K": [0.011, 0.11, 1.0, 8.6], "900 K": [0.0076, 0.076, 0.75, 6.4]}, "third": {"300 K": [0.0028, 0.028, 0.27, 1.5], "600 K": [0.0018, 0.018, 0.17, 1.3], "900 K": [0.0013, 0.013, 0.13, 1.1]}}, "fermi_level_below_the_valence_band_top_eV": {"300 K": [-0.13, -0.07, 0.0, 0.1], "600 K": [-0.32, -0.2, -0.08, 0.07], "900 K": [-0.54, -0.36, -0.18, 0.02]}, "conductivity_mass_in_electron_masses": {"300 K": [2.5, 2.5, 2.5, 2.9], "600 K": [3.2, 3.2, 3.2, 3.8], "900 K": [4.2, 4.3, 4.3, 5.0]}, "seebeck_mass_in_electron_masses": {"300 K": [3.2, 3.2, 3.1, 2.9], "600 K": [2.9, 2.9, 2.9, 2.7], "900 K": [2.8, 2.8, 2.7, 2.6]}, "highest_power_factor_over_relaxation_time_1e10_W_per_m_K2_s": {"300 K": 9.1, "600 K": 15, "900 K": 18}, "doping_at_that_power_factor_per_cm3": {"300 K": 4e+20, "600 K": 6e+20, "900 K": 9e+20}, "seebeck_coefficient_at_that_power_factor_microvolt_per_K": {"300 K": 150, "600 K": 180, "900 K": 186}, "gap_of_these_bands_eV": 5.32}, "ground_state": {"method": "r²SCAN", "program": "dft", "energy_above_hull_meV_per_atom": 16, "magnetic_order": "none"}, "notes_on_the_results": {"notes": ["The bands are r²SCAN's, corrected by a fit to HSE06's own levels at 36 k-points. Near the edges the fit misses a point that is left out of it by about 2 meV, on average.", "The bands have a gap of 5.32 eV, against a gap of 4.55 eV in r²SCAN with spin–orbit coupling.", "Within 0.3 eV of their top, the valence bands have maxima at the zone-boundary point k = (0.5, 0.5, 0) (one valley), at the zone-boundary point k = (0.5, 0.5, −0.5) (one valley, 0.06 eV lower), at a point near k = (0.45, 0.25, −0.29) (4 valleys, 0.26 eV lower) and at a point near k = (0.5, 0.28, −0.5) (2 valleys, 0.29 eV lower). Here k is in the reciprocal axes of the conventional cell. Valleys with a barrier of under 15 meV between them count as one."]}, "run_times": {"this_property": ["r²SCAN+SOC single point with band energies, 6 runs (36 atoms, 24 k-points): from 25 s (bands at 6 k-points) to 2.0 min (bands at 67 k-points) on 16 vCPUs (AMD EPYC), summing to 6.7 min.", "Gaussian-process model of a hybrid's correction to the bands, 3 runs: 2 to 3 s each on 4 vCPUs (AMD EPYC), summing to 7 s.", "HSE06+SOC single point with band energies, 4 runs (36 atoms, 12 k-points, light settings): from 2.2 min (bands at 6 k-points) to 2.6 min (bands at 9 k-points) on 32 vCPUs (AMD EPYC), summing to 9.6 min.", "BoltzTraP2, band interpolation and Boltzmann transport (36 atoms, 34 bands, 171 irreducible k-points): 8 s on 4 vCPUs (AMD EPYC).", "BoltzTraP2, band interpolation and search for valleys (36 atoms, 34 bands, 171 irreducible k-points): 3 s on 4 vCPUs (AMD EPYC).", "Together these used 6.9 vCPU-hours."]}}